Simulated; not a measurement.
{"formula": "Cu6Au5Zn", "space_group": "Immm", "property": "optical response and colour of a metal", "method": {"name": "r²SCAN", "program": "dft", "known_error": "In our tests on 21 metals, its reflectance near 633 nm missed the measured one by 4 percentage points in the median, but by 19 to 28 in copper, TiN and AuAl₂, and in an earlier test by 38 in VN."}, "notes": ["The spectrum is that of independent particles, without local fields or spin–orbit coupling. The free electrons' damping isn't calculated, but taken as 0.1 eV. The transitions between bands are smeared by 0.1 eV, and their lifetimes, which would smooth peaks and dips, are left out.", "A reflectance is a flat surface's at normal incidence, and the colour is that of its mirror reflection in daylight. They and ε are means over polarisations. The film is free-standing and has that mean ε, and the sunlight is AM1.5G. The sphere is far smaller than the wavelength, and a value for a range is a mean over photon energy. The dip is the lowest clear local minimum from 390 to 750 nm, and its place is only rough.", "r²SCAN puts the filled d bands of Cu and Au too high, so any transitions from them begin too low, in a true metal by some tenths of an eV.", "The lowest plasmon is taken as the first energy at which ε₁ rises through zero with an ε₂ under 2, or under 5 if that zero is sharp."], "structure": {"cell": {"a": 3.96, "b": 7.229, "c": 11.945}, "sites": [["Cu", "4g", 0, 0.2485, 0], ["Cu", "8l", 0, 0.2495, 0.335], ["Au", "2b", 0, 0.5, 0.5], ["Au", "4i", 0, 0, 0.1698], ["Au", "4j", 0.5, 0, 0.342], ["Zn", "2c", 0.5, 0.5, 0]], "relaxed_in": "r²SCAN", "starting_structure": "a calculated one from the Alexandria database"}, "values": {"unscreened_plasma_energy_of_free_electrons_eV": 7.98, "least_unscreened_plasma_energy_over_polarisations_eV": 7.75, "polarisation_of_plasmon_and_onset": "none, as they are those of the mean ε", "lowest_plasmon_eV": null, "interband_onset_eV": null, "reflectance_percent": {"450 nm": 52, "550 nm": 64, "633 nm": 78, "650 nm": 81}, "permittivity_at_633_nm": {"ε1": -11, "ε2": 5.7}, "dip_in_reflectance": {"wavelength_nm": 390, "reflectance_percent": 43}, "interband_ε2": {"0.5 eV": 54, "0.75 eV": 21, "1 eV": 8.8, "1.25 eV": 4.4, "1.5 eV": 2.6, "2 eV": 5.4, "3 eV": 6.8, "5 eV": 4.8}, "plasmonic_quality_−ε1/ε2_at_633_nm": 1.9, "colour_CIELAB": {"L*": 85, "a*": 4, "b*": 12, "C*": 13}, "sunlight_absorbed_by_an_opaque_piece_percent": 20, "daylight_through_a_10_nm_film_percent": 44, "width_of_hyperbolic_range_eV": 0.0, "absorption_of_a_small_sphere_in_water_um2_per_um3": {"400 to 700 nm": 30, "700 to 1350 nm": 0.99}, "mean_interband_ε2_from_800_to_2500_nm": 14}, "ground_state": {"method": "r²SCAN", "program": "dft", "energy_above_hull_meV_per_atom": 15, "magnetic_order": "none"}, "notes_on_the_results": {"notes": ["The free electrons' plasma energy is 7.98 eV (8.0 along a, 7.8 along b and 8.2 along c). The mean ε₁ first rises through zero at 8.18 eV, but with an ε₂ of 3.0 that is too damped to count as a plasmon. With such a loss a zero counts only if its width is under a fifth of its energy, and this one's width is more than that energy. The mean ε has no plasmon up to 22 eV.", "Up to 8 eV, the mean ε₂ of the transitions between bands has a local peak of 8.4 at 3.4 eV. It is already over 1 at 0.3 eV, the lowest energy that is looked at, so no onset is given.", "At 633 nm, depending on the polarisation, it reflects 79% along a, 73% along b and 80% along c, a contrast of 7 points.", "The absorption of a small sphere of it in water has no strong, clear peak between 0.5 and 5 eV, but rises to 84 μm² per μm³ by 5 eV. The sphere's plasmon needs ε₁ near −3.5 and a small ε₂.", "From 5.95 eV to 6.83 eV, ε₁ is negative for one polarisation and positive for another. But to count as hyperbolic it has to be larger in size than ε₂ in both, and no such range is 0.05 eV wide. Within that stretch it comes nearest at 6.29 eV, where ε is −0.35 + 4.1i along a, 0.35 + 4.1i along b and −0.26 + 4.1i along c."]}, "run_times": {"this_property": ["r²SCAN single point with independent-particle optics (12 atoms, 432 k-points, 167 bands, k·p interpolation between the k-points): 3.8 min on 4 vCPUs (AMD EPYC)."]}}